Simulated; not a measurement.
{"formula": "Sc5TiCo6", "space_group": "Cmmm", "property": "relaxed structure and formation energy", "method": {"name": "r²SCAN", "program": "dft", "known_error": "On magnetic metals in our tests, it missed measured formation enthalpies by 0.08 eV per atom and volumes by 2% on average. Its competing phases and elements may have used any of our builds. Put on one zero, their energies agreed within 0.13 meV per atom in nine of ten, but about one magnetic run in fifty ended in another state."}, "notes": ["A learned potential took the relaxation's first steps, and DFT finished it. No distortion of lower symmetry was looked for, except any that an order of spins or orbitals brings, so the crystal may be unstable against one.", "The hull is built from a list of measured and predicted phases of these elements, in the same method. Most of those were relaxed by a learned potential and then loosely by DFT, which in a few left the potential's cell as it was.", "In our tests the cohesive energies of 22 transition metals missed by 0.4 eV per atom on average, and a compound carries its elements' errors in proportion.", "The states at the Fermi level are averaged over about 0.1 eV.", "A label such as Sc1 counts that element's sites, in the structure's order.", "The formation energy is relative to hcp Sc (ferromagnetic in r²SCAN, unlike the real metal; the moments lower that metal by about 40 meV per Sc atom), ω-Ti (lower in r²SCAN than its usual form) and ferromagnetic fcc Co (lower in r²SCAN than its usual form).", "Our list of phases has no other structure of this formula, so none was compared.", "r²SCAN puts the magnetic metals Cr, Fe and Co too low in energy beside many of their compounds, so one that has been made can seem unstable, most of all where that element is among its competing phases. In our tests, the formation energies of CoSb, Co₂P, Zr₂Co, HfCo₂, FeGe, FeSi and Cr₃Si lay about 0.1 to 0.2 eV per atom above measured ones, but those of Pt's alloys with Cr or Fe (CrPt₃, FePt, FePt₃ and Fe₃Pt) lay about as far below.", "r²SCAN can give a metal moments that are too large, or that the real one lacks, and can choose the wrong order."], "structure": {"cell": {"a": 4.398, "b": 13.204, "c": 6.227}, "sites": [["Sc", "2a", 0, 0, 0], ["Sc", "4i", 0, 0.3329, 0], ["Sc", "4j", 0, 0.3335, 0.5], ["Ti", "2d", 0, 0, 0.5], ["Co", "4l", 0, 0.5, 0.2631], ["Co", "8n", 0, 0.1613, 0.2566]], "relaxed_in": "r²SCAN", "before_relaxation": {"source": "a calculated one from the Alexandria database", "space_group": "Cmmm", "cell": {"a": 4.369, "b": 13.124, "c": 6.223}, "sites": [["Sc", "2a", 0, 0, 0], ["Sc", "4i", 0, 0.3331, 0], ["Sc", "4j", 0, 0.3336, 0.5], ["Ti", "2d", 0, 0, 0.5], ["Co", "4l", 0, 0.5, 0.2643], ["Co", "8n", 0, 0.1608, 0.2569]]}}, "values": {"formation_energy_eV_per_atom": -0.315, "energy_above_hull_meV_per_atom": 7, "cohesive_energy_eV_per_atom": 4.75, "band_gap_eV": 0.0, "states_at_fermi_level_per_eV_per_atom": 0.36, "unenhanced_sommerfeld_coefficient_mJ_per_K2_per_mol_of_atoms": 0.85, "density_g_per_cm3": 5.75, "volume_Å3_per_atom": 15.07, "magnetic_order": "ferrimagnetic", "kind_of_order_is_decided_in_this_method": true, "net_moment_μB_per_formula_unit": 1.85, "dimensions_of_bonding": 3, "is_polar": false, "nearest_neighbours_Å": {"Ti–Co": 2.61, "Sc–Co": 2.65}, "neighbours": {"Sc1": "8 Co (4 at 2.66 and 4 at 2.74 Å), 2 Ti at 3.11 Å and 4 Sc at 3.12 Å", "Sc2": "8 Co (4 at 2.72, 2 at 2.75 and 2 at 2.77 Å) and 6 Sc (2 at 3.10, 2 at 3.11 and 2 at 3.12 Å)", "Sc3": "8 Co (2 at 2.65, 4 at 2.67 and 2 at 2.73 Å), 2 Ti at 3.11 Å and 4 Sc at 3.11 Å", "Ti": "8 Co (4 at 2.61 and 4 at 2.65 Å) and 6 Sc at 3.11 Å", "Co1": "6 Sc (2 at 2.65, 2 at 2.74 and 2 at 2.75 Å), 2 Ti at 2.65 Å and 5 Co (1 at 2.95 and 4 at 3.06 Å)", "Co2": "1 Ti at 2.61 Å, 7 Sc at 2.66 to 2.77 Å and 6 Co at 3.03 to 3.21 Å"}, "lowest_mixture_of_other_formulas": [{"formula": "ScCo", "space_group": "Pm-3m", "share_of_atoms": 0.667, "formation_energy_eV_per_atom": -0.295, "structure_is_from": "the Materials Project"}, {"formula": "ScTiCo2", "space_group": "P4/mmm", "share_of_atoms": 0.333, "formation_energy_eV_per_atom": -0.377, "structure_is_from": "OQMD"}], "energy_above_that_mixture_meV_per_atom": 7}, "notes_on_the_results": {"notes": ["The relaxed crystal is itself among the listed phases, one from Alexandria."]}, "run_times": {"relaxation_and_ground_state": ["The learned potential PET-OMat, first guess at the structure, which DFT may not use (12 atoms): 10 s on 4 vCPUs (AMD EPYC).", "r²SCAN single point (12 atoms, 48 k-points, spin-polarised): 34 s on 4 vCPUs (AMD EPYC).", "r²SCAN single point (12 atoms, 270 k-points, spin-polarised, light settings): 30 s on 16 vCPUs (AMD EPYC).", "r²SCAN relaxation, 3 runs (spin-polarised): from 25 s (12 atoms, 216 k-points, 5 steps) to 1.8 min (24 atoms, 288 k-points, 4 steps) on 16 vCPUs (AMD EPYC), summing to 3.0 min.", "r²SCAN single point (12 atoms, 270 k-points, light settings): 14 s on 4 vCPUs (AMD EPYC).", "r²SCAN single point, 42 runs (spin-polarised): from 10 s (12 atoms, 270 k-points, light settings) to 76 s (24 atoms, 162 k-points, light settings) on 16 vCPUs (AMD EPYC), summing to 19 min.", "r²SCAN single point with band energies (12 atoms, 480 k-points, bands at 204 k-points, spin-polarised): 43 s on 16 vCPUs (AMD EPYC).", "Together these used 6.2 vCPU-hours."]}}